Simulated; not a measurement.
{"formula": "C14H14OSe", "space_group": "P-1", "property": "orbital make-up of the electronic states", "method": {"name": "r²SCAN+rVV10, with Löwdin's projections of the states", "program": "our DFT code", "known_error": "In our tests on 61 crystals, our DFT code and VASP agreed within 0.05 eV on a centre and 1 point on a share nine times in ten, but another choice of orbitals often changes a share by 10 to 60% of itself, and typically moves a centre by 0.1 eV, or by 0.3 for an early metal's d and 0.7 for a metal's p."}, "notes": ["Our DFT code projects the states on free atoms' orbitals, made orthogonal by Löwdin's method, and our own script averages over energy, so counts and shares are approximate.", "A shell's centre is the mean energy of the middle 80% of its filled states, over all its element's atoms, and its marks are the means around their 10% and 90% points. Its count includes its share of the bonds, so a formally empty shell has one too.", "What a shell has below the lowest energy that is counted, as in the 2s bands of N, O and F, is left out, so its count can be short.", "Energies are from the valence-band top, and states are counted down to −12 eV. A shell may have gaps between its marks, so its centre is a mean and needn't be a level. Weight in a distant band can pull a mark far out, and the centre too.", "The shares of the highest filled and the lowest empty state are means over any states that are degenerate with them. Those within 0.3 eV can differ, since a flatter band nearby can outweigh that state.", "The rest of the states lies in shells that aren't named, such as most elements' outer s, or in no orbital, as between the atoms.", "These states are calculated without spin–orbit coupling, which would split Se 4p.", "The remaining notes are on the crystal's structure and ground state.", "In a crystal of molecules, the gap in r²SCAN+rVV10 was typically 35 to 45% narrower than by G₀W₀ in our tests."], "structure": {"cell": {"a": 7.071, "b": 7.818, "c": 10.988, "alpha": 84.32, "beta": 72.65, "gamma": 85.31}, "sites": [["C", "2i", -0.0059, 0.3685, 0.3039], ["C", "2i", -0.0015, 0.683, 0.2359], ["C", "2i", 0.0696, 0.2203, 0.3604], ["C", "2i", 0.0747, 0.5275, 0.3017], ["C", "2i", 0.1715, 0.643, 0.7536], ["C", "2i", 0.2179, 0.2297, 0.419], ["C", "2i", 0.2244, 0.5347, 0.3607], ["C", "2i", 0.2309, 0.1226, 0.0315], ["C", "2i", 0.2801, 0.0046, 0.9386], ["C", "2i", 0.2939, 0.3872, 0.4193], ["C", "2i", 0.3174, 0.2808, 0.0048], ["C", "2i", 0.414, 0.0446, 0.8198], ["C", "2i", 0.451, 0.3226, 0.886], ["C", "2i", 0.5021, 0.7957, 0.2065], ["H", "2i", 0.0261, 0.3474, 0.8529], ["H", "2i", 0.0775, 0.9727, 0.3787], ["H", "2i", 0.1, 0.7867, 0.2138], ["H", "2i", 0.1212, 0.6201, 0.858], ["H", "2i", 0.1449, 0.2676, 0.7042], ["H", "2i", 0.1267, 0.0909, 0.1242], ["H", "2i", 0.2329, 0.7693, 0.73], ["H", "2i", 0.2148, 0.8803, 0.9589], ["H", "2i", 0.2699, 0.1148, 0.4661], ["H", "2i", 0.2902, 0.5454, 0.719], ["H", "2i", 0.28, 0.3727, 0.0773], ["H", "2i", 0.4071, 0.3946, 0.4665], ["H", "2i", 0.4538, 0.9514, 0.7481], ["H", "2i", 0.4843, 0.5528, 0.1351], ["O", "2i", 0.0088, 0.9317, 0.6427], ["Se", "2i", 0.3297, 0.747, 0.3766]], "relaxed_in": "r²SCAN+rVV10", "starting_structure": "a measured one from the Crystallography Open Database"}, "values": {"filled_shells": {"C 2p": {"electrons_per_atom": 2.8, "centre_eV": -4.75, "lower_mark_eV": -8.9, "upper_mark_eV": -1.2}, "H 1s": {"electrons_per_atom": 0.6, "centre_eV": -5.53, "lower_mark_eV": -9.4, "upper_mark_eV": -3.2}, "O 2p": {"electrons_per_atom": 4.6, "centre_eV": -5.14, "lower_mark_eV": -9.5, "upper_mark_eV": -1.6}, "Se 4p": {"electrons_per_atom": 3.9, "centre_eV": -2.54, "lower_mark_eV": -6.3, "upper_mark_eV": -0.1}}, "shares_within_0.3_eV_of_the_valence_band_top_percent": {"C 2p": 48, "Se 4p": 43, "O 2p": 6, "H 1s": 1, "the rest": 2}, "shares_within_0.3_eV_of_the_conduction_band_bottom_percent": {"C 2p": 78, "H 1s": 5, "Se 4p": 5, "O 2p": 1, "the rest": 11}, "shares_of_the_highest_filled_state_percent": {"C 2p": 48, "Se 4p": 45, "O 2p": 4, "H 1s": 1, "the rest": 2}, "shares_of_the_lowest_empty_state_percent": {"C 2p": 59, "Se 4p": 14, "H 1s": 8, "O 2p": 2, "the rest": 16}}, "ground_state": {"method": "r²SCAN+rVV10", "program": "our DFT code", "energy_above_hull_meV_per_atom": 158, "magnetic_order": "none"}, "run_times": {"this_property": ["Our DFT code, r²SCAN+rVV10 single point with density of states (60 atoms, 48 k-points, 378-point k-mesh for the density of states): 2.7 min on 16 vCPUs (AMD EPYC)."]}}